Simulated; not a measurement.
{"formula": "SrCaMg2Sn2", "space_group": "P-3m1", "property": "plasma frequency and Fermi velocity", "method": {"name": "r²SCAN", "program": "The DFT code and BoltzTraP2 26.3.1", "known_error": "In our tests on 28 metals, its plasma frequencies missed the measured ones by 13% in the median and were mostly too high, most of all in the magnets Fe and FeSn, at 1.7 and 2.6 times the measured."}, "notes": ["BoltzTraP2 interpolated the bands from 147 irreducible k-points. The sums over the Fermi surface are at 300 K, without spin–orbit coupling. The plasma frequency is Drude's, unscreened. All electrons are taken to have one mean free path λ, which isn't calculated. Correlations that make electrons heavier are left out."], "values": {"plasma_frequency_eV": 2.07, "rms_fermi_velocity_1e5_m_per_s": 6.08, "resistivity_times_mean_free_path_1e-16_ohm_m2": 72.2, "lowest_plasma_frequency_eV": 2.06, "highest_plasma_frequency_eV": 2.07, "resistivity_times_mean_free_path_along_best_axis_1e-16_ohm_m2": 71.1, "resistivity_times_mean_free_path_along_worst_axis_1e-16_ohm_m2": 74.6}, "structure": {"cell": {"a": 4.942, "c": 8.063}, "sites": [["Sr", "1a", 0, 0, 0], ["Ca", "1b", 0, 0, 0.5], ["Mg", "2d", "1/3", "2/3", 0.3095], ["Sn", "2d", "1/3", "2/3", 0.7322]], "relaxed_in": "r²SCAN", "starting_structure": "a calculated one from the Alexandria database"}, "ground_state": {"method": "r²SCAN", "program": "dft", "energy_above_hull_meV_per_atom": 51, "magnetic_order": "none"}, "notes_on_the_results": {"notes": ["The plasma frequency is 2.06 eV in the ab plane and 2.07 along c, with a root mean square of 2.07. On their own k-mesh, these sums have 0.13 states per eV and atom at the Fermi level.", "The resistivity times λ is 71.1 × 10⁻¹⁶ Ω m² in the ab plane and 74.6 along c, with a harmonic mean of 72.2."]}, "run_times": {"this_property": ["r²SCAN single point with band energies, 2 runs (6 atoms, 320 k-points): 15 s (bands at 54 k-points) and 20 s (bands at 147 k-points) on 4 vCPUs (Intel Xeon).", "r²SCAN single point with band energies (6 atoms, 320 k-points, bands at 320 k-points): 7 s on 16 vCPUs (AMD EPYC).", "BoltzTraP2, band interpolation and Boltzmann transport, 2 runs (6 atoms, 4 bands): 5 s (54 irreducible k-points) and 6 s (147 irreducible k-points) on 4 vCPUs (AMD EPYC).", "Together these used 4.9 vCPU-minutes."]}}